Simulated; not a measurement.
{"title": "On α-AlF₃(11-20), one Al atom takes 1 Br in exchange for the surface's halide", "sort": "ligand exchange", "process": "A model of a step in thermal atomic layer etching. Materials and reagents are varied systematically, so this pair needn't be a known or workable etch.", "surface": "α-AlF₃(11-20). The reacting atom is one of the top Al atoms, chosen for its low coordination. It starts with 5 F as neighbours, of which 1 F is terminal.", "notation": "Each energy is that of its equation's right side less the left, so it's negative where energy is released. What isn't in square brackets is a gas.", "series": [{"series": "On fluorides and fluorinated surfaces, a metal atom takes 1 Br in exchange for the surface's halide", "what_changes": "the surface", "here": "α-AlF₃(11-20)"}, {"series": "On surfaces of AlF₃, a metal atom takes 1 Br in exchange for the surface's halide", "what_changes": "the face or the site", "here": "α-AlF₃(11-20)"}, {"series": "On α-AlF₃(11-20), one Al atom takes 1 of an anionic ligand in exchange for the surface's halide", "what_changes": "the ligand", "here": "Br"}, {"series": "On α-AlF₃(11-20), one Al atom takes one Br after another", "what_changes": "their number", "here": 1}], "method": {"slab": "The slab was cut from the crystal, at r²SCAN+rVV10's lattice, as a stoichiometric and nonpolar one whose ending the learned potential PET-MAD chose. Both its sides were relaxed in r²SCAN+rVV10 before its lowest atoms were held. For this record DFT relaxed all but the 20 held atoms of the slab's 128 (Al₃₂F₉₆), in a periodic cell of 11.85 by 12.49 Å at 69° (1.39 nm²) that is 30 Å high.", "dft": "Plane-wave PAW DFT in our DFT code, with a cutoff of 570 eV (around which the plane waves fade out), the Γ point alone, Gaussian smearing of 0.02 eV and a dipole correction. Each gas is one molecule in a box, at the same cutoff. Structures were converged on r²SCAN+rVV10's own forces, to 0.03 eV/Å unless a doubt says otherwise, by our optimiser, in which a learned potential only chooses the next point. Each energy is then a single point with a search for lower electronic states, magnetic ones included. The values in HSE06-D3(BJ), rev-vdW-DF2, RPBE and ωB97M-V are such single points on r²SCAN+rVV10's structures, and not those methods' own minima or saddles. RPBE has no dispersion term, so can put a state that dispersion binds, as it does a large adsorbed molecule, far too high.", "search": "Each changed surface was searched with the potential PET-MAD-S 1.6, learned from r²SCAN without spin, with D3(BJ) added, in 144 to 480 relaxations from random starts, short hot dynamics, ligands placed anew and hops of anions. Only forms in which every ligand is whole and bonded to the reacting atom, and no other metal atom has moved by over 1.6 Å, were counted. Those counts include a deeper search, from new starts and with more moves of anions, for the surface without its Al atom and 3 F. The vacancy was also searched without the limit on moves. Molecules' shapes and spins were searched with the learned potential OrbMol-v2. DFT relaxed the lowest one or few of each, and its own lowest is given. A lower form may exist.", "crystal": "The bulk crystal is AlF₃ in the space group R-3c, relaxed in r²SCAN+rVV10, with a 5×5×5 mesh of k-points."}, "known_errors": ["This sort missed our check against the temperatures at which chlorosilanes and TiCl₄ begin to etch fluoride powders, which tests only an order. Over 17 cases, the energy of an atom's whole removal from one flat face in r²SCAN+rVV10 put 28 of 38 like pairs (74%) in the measured order, where the mark was 75% and chance gives 50%. Those cases rest on seven slabs, and no other ligand or sort of surface was tested.", "A search with twice the effort and another seed led DFT to a form of one of the changed surfaces over 0.1 eV lower in 11 of 46 repeated cases (by up to 1.33 eV). Those repeats were made without any deeper search. On halides, slabs with 1.5 to 2.1 times the atoms changed 12 cases' energies by 0.076 eV on average (2.1% of their mean size), and by at most 0.22. VASP, on the same structures and where it found the same total moments, changed 26 cases' energies by 0.035 eV on average (1.3% of their mean size), and by at most 0.18. A finer k-mesh changed 24 cases' energies by 0.007 eV on average (0.2% of their mean size), and by at most 0.08.", "With two or more ligands on the atom, one search alone can miss a far lower form. ", "Molecules and crystals passed our check of the changes between like cases, against measured or tabulated enthalpies, which include the vibrations that these energies lack. r²SCAN+rVV10's mean errors, with their shares of the enthalpies' mean size, were 0.17 eV (5%) for 19 sublimations of halides, 0.10 eV (9%) for 13 gaseous dimers and adducts, 0.31 eV (33%) for 9 gas reactions that each exchange two to four F for Cl (half of it from InF₃ alone) and 0.33 eV (35%) for 4 reactions that form gaseous acetylacetonates. In the first two groups its values mostly lie above the enthalpies. On r²SCAN+rVV10's structures the four shares were 4, 8, 50 and 52% in HSE06-D3(BJ); 11, 10, 39 and 46% in rev-vdW-DF2; 43, 42, 41 and 53% in RPBE; 4, 5, 35 and 24% in ωB97M-V.", "Energies are electronic ones, extrapolated to no smearing, with no zero-point, thermal or entropy terms and no spin–orbit coupling. They hold for this slab and coverage, and the slab's size wasn't varied for this case.", "These are differences between minima. No barrier was calculated, nor any decomposition of the ligands, and each gas is the one written molecule, though some would condense or form larger ones."], "values": [{"quantity": "energy to take up the last ligand from its acid", "definition": "[the starting surface] + HBr → [the surface with 1 Br on its Al atom and 1 F fewer] + HF", "eV": {"r²SCAN+rVV10": 0.27, "HSE06-D3(BJ)": 0.15, "rev-vdW-DF2": 0.29, "RPBE": 0.42, "ωB97M-V": 0.23}, "agreement": "The 4 methods with dispersion agree on the sign, and span 0.14 eV, or 52% of r²SCAN+rVV10's value. RPBE, without dispersion, has the same sign as r²SCAN+rVV10."}, {"quantity": "energy for the atom to leave with its ligands", "definition": "[the surface with 1 Br on its Al atom and 1 F fewer] → [the surface without its Al atom and 3 F] + AlF₂Br", "eV": {"r²SCAN+rVV10": 4.22, "HSE06-D3(BJ)": 3.9, "rev-vdW-DF2": 3.48, "RPBE": 2.0, "ωB97M-V": 4.04}, "agreement": "The 4 methods with dispersion agree on the sign, and span 0.74 eV, or 18% of r²SCAN+rVV10's value. RPBE, without dispersion, has the same sign as r²SCAN+rVV10."}, {"quantity": "energy for the atom to leave as its plain halide", "definition": "[the starting surface] → [the surface without its Al atom and 3 F] + AlF₃", "eV": {"r²SCAN+rVV10": 4.28, "HSE06-D3(BJ)": 3.91, "rev-vdW-DF2": 3.52, "RPBE": 2.24, "ωB97M-V": 4.06}, "agreement": "The 4 methods with dispersion agree on the sign, and span 0.76 eV, or 18% of r²SCAN+rVV10's value. RPBE, without dispersion, has the same sign as r²SCAN+rVV10."}, {"quantity": "energy of the whole removal from this site", "definition": "[the starting surface] + HBr → [the surface without its Al atom and 3 F] + AlF₂Br + HF", "eV": {"r²SCAN+rVV10": 4.5, "HSE06-D3(BJ)": 4.05, "rev-vdW-DF2": 3.77, "RPBE": 2.42, "ωB97M-V": 4.27}, "agreement": "The 4 methods with dispersion agree on the sign, and span 0.73 eV, or 16% of r²SCAN+rVV10's value. RPBE, without dispersion, has the same sign as r²SCAN+rVV10."}, {"quantity": "energy of the vacancy's healing", "definition": "[the surface without its Al atom and 3 F] → [the surface without its Al atom and 3 F, with its other metal atoms free to change sites]", "eV": {"HSE06-D3(BJ)": -0.85, "rev-vdW-DF2": -0.84, "RPBE": -0.67, "ωB97M-V": -0.92}}, {"quantity": "energy of the whole removal from the bulk crystal", "definition": "[one Al atom's share of the bulk crystal] + HBr → AlF₂Br + HF", "eV": {"r²SCAN+rVV10": 3.65, "HSE06-D3(BJ)": 3.28, "rev-vdW-DF2": 3.07, "RPBE": 2.0, "ωB97M-V": 3.47}, "agreement": "The 4 methods with dispersion agree on the sign, and span 0.58 eV, or 16% of r²SCAN+rVV10's value. RPBE, without dispersion, has the same sign as r²SCAN+rVV10."}, {"quantity": "dimerisation energy of the product", "definition": "2 AlF₂Br → (AlF₂Br)₂", "eV": {"r²SCAN+rVV10": -2.16, "HSE06-D3(BJ)": -2.01, "rev-vdW-DF2": -1.84, "RPBE": -1.49, "ωB97M-V": -2.05}, "agreement": "The 4 methods with dispersion agree on the sign, and span 0.32 eV, or 15% of r²SCAN+rVV10's value. RPBE, without dispersion, has the same sign as r²SCAN+rVV10."}, {"quantity": "energy to take up the last ligand from another reagent", "definition": "[the starting surface] + SiBr₄ → [the surface with 1 Br on its Al atom and 1 F fewer] + SiFBr₃", "eV": {"r²SCAN+rVV10": -0.28, "HSE06-D3(BJ)": -0.26, "rev-vdW-DF2": -0.19, "RPBE": -0.03, "ωB97M-V": -0.31}, "agreement": "The 4 methods with dispersion agree on the sign, and span 0.12 eV, or 43% of r²SCAN+rVV10's value."}, {"quantity": "energy of the whole removal from this site by that reagent", "definition": "[the starting surface] + SiBr₄ → [the surface without its Al atom and 3 F] + AlF₂Br + SiFBr₃", "eV": {"r²SCAN+rVV10": 3.95, "HSE06-D3(BJ)": 3.64, "rev-vdW-DF2": 3.29, "RPBE": 1.97, "ωB97M-V": 3.73}, "agreement": "The 4 methods with dispersion agree on the sign, and span 0.66 eV, or 17% of r²SCAN+rVV10's value. RPBE, without dispersion, has the same sign as r²SCAN+rVV10."}], "notes": ["The energies of leaving and removal are to the vacancy at the atom's own site. Adding the energy of healing gives them once its neighbours have moved."], "states": {"about": "All of these are r²SCAN+rVV10's, unless a key names another method. An atom's number is its place in the cell, and a bonded neighbour is any atom within about 1.3 times the sum of the covalent radii. A slab's gap and edges are those of the whole thin slab at its k-points, surface states and underside included, so they aren't the material's own. Where a molecule has no bound empty level, its LUMO is a state of its box. The dipole is the whole cell's, and is positive where its positive end is on top. Numbers differ from state to state. Positions are those of the reacting atom, its ligands and their bonded neighbours, or of the atoms around a vacancy, with the vacuum along +z.", "each": [{"state": "the starting surface", "formula": "Al₃₂F₉₆", "bonded_neighbours_Å": {"Al32": "F117 1.64, F90 1.76, F87 1.79, F86 1.81, F102 1.83"}, "bonds_that_tie_it_to_the_surface_Å": {"Al32": [1.76, 1.79, 1.81, 1.83]}, "bader_charges_e": {"Al32": 2.65}, "gap_eV": {"r²SCAN+rVV10": 7.12, "HSE06-D3(BJ)": 8.54}, "band_edges_from_the_vacuum_eV": {"r²SCAN+rVV10": {"highest_filled": -10.54, "lowest_empty": -3.43}, "HSE06-D3(BJ)": {"highest_filled": -11.74, "lowest_empty": -3.2}}, "dipole_e_Å": 0.0, "positions_Å": "Al32 2.21 5.83 14.37; F86 1.20 7.26 14.83; F87 0.74 5.15 13.60; F90 2.78 6.72 12.96; F102 3.07 4.34 13.75; F117 3.17 5.92 15.69"}, {"state": "the surface with 1 Br on its Al atom and 1 F fewer", "formula": "Al₃₂BrF₉₅", "bonded_neighbours_Å": {"Al32": "F90 1.76, F87 1.80, F86 1.80, F102 1.83, Br128 2.27"}, "bonds_that_tie_it_to_the_surface_Å": {"Al32": [1.76, 1.8, 1.8, 1.83]}, "ligands'_bonds_to_metal_atoms_Å": ["Br: Br128–Al32 2.27"], "rise_from_its_starting_place_Å": 0.0, "bader_charges_e": {"Al32": 2.59, "Br128": -0.76}, "gap_eV": {"r²SCAN+rVV10": 5.26, "HSE06-D3(BJ)": 6.07}, "band_edges_from_the_vacuum_eV": {"r²SCAN+rVV10": {"highest_filled": -8.59, "lowest_empty": -3.33}, "HSE06-D3(BJ)": {"highest_filled": -9.17, "lowest_empty": -3.1}}, "dipole_e_Å": 0.08, "positions_Å": "Al32 2.22 5.83 14.37; F86 1.21 7.26 14.83; F87 0.74 5.16 13.60; F90 2.77 6.72 12.94; F102 3.04 4.33 13.73; Br128 3.63 5.96 16.14"}, {"state": "HBr", "formula": "HBr", "bonded_neighbours_Å": {"H1": "Br2 1.42"}, "bader_charges_e": {"H1": 0.13, "Br2": -0.13}}, {"state": "HF", "formula": "HF", "bonded_neighbours_Å": {"H1": "F2 0.92"}, "bader_charges_e": {"H1": 0.72, "F2": -0.72}}, {"state": "the surface without its Al atom and 3 F", "formula": "Al₃₁F₉₃", "other_starts_relaxed_by_dft_lie_higher_by_eV": [0.06, 0.1, 0.26, 0.53], "bonded_neighbours_Å": {"F113": "Al21 1.68", "F85": "Al16 1.67", "Al21": "F113 1.68, F88 1.82, F90 1.83, F87 1.83, F101 1.85, F89 1.87", "Al30": "F112 1.61, F73 1.71, F83 1.71, F108 1.75", "Al24": "F116 1.61, F106 1.71, F98 1.71, F104 1.71"}, "gap_eV": {"r²SCAN+rVV10": 6.67, "HSE06-D3(BJ)": 8.06}, "dipole_e_Å": 0.44, "positions_Å": "Al21 15.94 7.26 12.10; Al24 15.96 2.72 14.42; Al30 12.26 8.63 14.19; F85 12.39 5.20 13.55; F113 14.55 6.82 12.94"}, {"state": "AlF₂Br", "formula": "AlBrF₂", "bonded_neighbours_Å": {"Al1": "F2 1.63, F3 1.63, Br4 2.21"}, "bader_charges_e": {"Al1": 2.52, "F2": -0.87, "F3": -0.87, "Br4": -0.78}, "homo_lumo_gap_eV": {"r²SCAN+rVV10": 6.26, "HSE06-D3(BJ)": 6.83}, "positions_Å": "Al1 8.18 8.02 7.77; F2 8.98 8.34 6.39; F3 7.03 6.87 7.76; Br4 8.65 9.13 9.62"}, {"state": "AlF₃", "formula": "AlF₃", "bonded_neighbours_Å": {"Al1": "F4 1.63, F3 1.63, F2 1.63"}, "bader_charges_e": {"Al1": 2.6, "F4": -0.87}}, {"state": "the surface without its Al atom and 3 F, with its other metal atoms free to change sites", "formula": "Al₃₁F₉₃", "other_starts_relaxed_by_dft_lie_higher_by_eV": [0.0, 0.1], "bonded_neighbours_Å": {"F88": "Al30 1.76, Al21 1.79", "F85": "Al16 1.80, Al30 1.84", "Al30": "F113 1.63, F88 1.76, F73 1.78, F85 1.84, F83 1.87", "F100": "Al24 1.64", "Al27": "F111 1.62, F108 1.68, F109 1.72, F107 1.72"}, "gap_eV": {"r²SCAN+rVV10": 6.77, "HSE06-D3(BJ)": 8.18}, "dipole_e_Å": 0.13}, {"state": "(AlF₂Br)₂", "formula": "Al₂Br₂F₄", "bonded_neighbours_Å": {"Al1": "F2 1.63, F7 1.80, F3 1.80, Br4 2.21", "Al5": "F6 1.63, F7 1.80, F3 1.80, Br8 2.21"}, "bader_charges_e": {"Al1": 2.55, "Al5": 2.55, "F7": -0.9, "Br8": -0.78}}, {"state": "SiBr₄", "formula": "SiBr₄", "bonded_neighbours_Å": {"Si1": "Br4 2.19, Br3 2.19, Br5 2.19, Br2 2.19"}, "bader_charges_e": {"Si1": 2.72, "Br5": -0.68}}, {"state": "SiFBr₃", "formula": "SiBr₃F", "bonded_neighbours_Å": {"Si1": "F2 1.58, Br3 2.18, Br4 2.18, Br5 2.18"}, "bader_charges_e": {"Si1": 2.94, "F2": -0.86, "Br5": -0.69}}]}, "run_times": ["r²SCAN+rVV10 relaxation in our DFT code, with the learned potential PET-MAD choosing the steps, 10 runs (124 to 128 atoms): 43 to 155 s each on 16 vCPUs (AMD EPYC, Intel Xeon).", "r²SCAN+rVV10 single point in our DFT code, with a search for lower electronic states, 10 runs (124 to 128 atoms): 50 to 149 s each on 16 vCPUs (AMD EPYC, AMD EPYC 9845, Intel Xeon).", "search for low forms with the learned potential PET-MAD and D3(BJ), 5 runs (124 to 128 atoms): 1,479 to 3,736 s each on 16 vCPUs (AMD EPYC, Intel Xeon).", "search for low forms with the learned potential PET-MAD and D3(BJ) (128 atoms): 2,065 s on 32 vCPUs (Intel Xeon).", "rev-vdW-DF2 single point in our DFT code, with a search for lower electronic states, 4 runs (124 to 128 atoms): 34 to 69 s each on 16 vCPUs (AMD EPYC, AMD EPYC 9755, Intel Xeon).", "RPBE single point in our DFT code, with a search for lower electronic states, 4 runs (124 to 128 atoms): 24 to 78 s each on 16 vCPUs (AMD EPYC, AMD EPYC 9755, Intel Xeon).", "HSE06-D3(BJ) single point in our DFT code, with a search for lower electronic states, 3 runs (124 to 128 atoms): 11 s each on one H200.", "ωB97M-V single point in our DFT code, with a search for lower electronic states, 3 runs (124 to 128 atoms): 23 to 42 s each on one H200.", "HSE06-D3(BJ) single point in our DFT code, with a search for lower electronic states (128 atoms): 14 s on one H100.", "ωB97M-V single point in our DFT code, with a search for lower electronic states (128 atoms): 31 s on one H100.", "search for a molecule's low forms with the learned potential OrbMol-v2, 7 runs (2 to 7 atoms): 9 to 21 s each on 8 vCPUs (AMD EPYC, Intel Xeon).", "r²SCAN+rVV10 relaxation of a molecule in our DFT code, with the learned potential OrbMol-v2 choosing the steps, 7 runs (2 to 8 atoms): 12 to 37 s each on 16 vCPUs (AMD EPYC, Intel Xeon).", "r²SCAN+rVV10 single point of a molecule in our DFT code, with a search for lower electronic states, 6 runs (2 to 5 atoms): 29 to 37 s each on 8 vCPUs (AMD EPYC).", "rev-vdW-DF2 single point of a molecule in our DFT code, with a search for lower electronic states, 6 runs (2 to 5 atoms): 18 to 25 s each on 8 vCPUs (AMD EPYC).", "RPBE single point of a molecule in our DFT code, with a search for lower electronic states, 6 runs (2 to 5 atoms): 9 to 25 s each on 8 vCPUs (AMD EPYC).", "HSE06-D3(BJ) single point of a molecule in our DFT code, with a search for lower electronic states, 4 runs (2 to 4 atoms): 19 to 49 s each on 8 vCPUs (AMD EPYC).", "ωB97M-V single point of a molecule in our DFT code, with a search for lower electronic states, 4 runs (2 to 4 atoms): 59 to 126 s each on 8 vCPUs (AMD EPYC).", "r²SCAN+rVV10 single point of a molecule in our DFT code, with a search for lower electronic states (8 atoms): 65 s on 16 vCPUs (Intel Xeon).", "rev-vdW-DF2 single point of a molecule in our DFT code, with a search for lower electronic states (8 atoms): 24 s on 16 vCPUs (Intel Xeon).", "RPBE single point of a molecule in our DFT code, with a search for lower electronic states (8 atoms): 21 s on 16 vCPUs (Intel Xeon).", "HSE06-D3(BJ) single point of a molecule in our DFT code, with a search for lower electronic states, 3 runs (5 to 8 atoms): 9 to 11 s each on one H200.", "ωB97M-V single point of a molecule in our DFT code, with a search for lower electronic states, 2 runs (5 to 8 atoms): 13 to 17 s each on one H200.", "ωB97M-V single point of a molecule in our DFT code, with a search for lower electronic states (5 atoms): 17 s on one H100.", "r²SCAN+rVV10 single point of the bulk crystal in our DFT code, with a search for lower electronic states (8 atoms): 4 s on 16 vCPUs (AMD EPYC).", "rev-vdW-DF2 single point of the bulk crystal in our DFT code, with a search for lower electronic states (8 atoms): 4 s on 16 vCPUs (AMD EPYC).", "RPBE single point of the bulk crystal in our DFT code, with a search for lower electronic states (8 atoms): 3 s on 16 vCPUs (AMD EPYC).", "HSE06-D3(BJ) single point of the bulk crystal in our DFT code, with a search for lower electronic states (8 atoms): 42 s on 16 vCPUs (AMD EPYC).", "ωB97M-V single point of the bulk crystal in our DFT code, with a search for lower electronic states (8 atoms): 23 s on one H200."]}